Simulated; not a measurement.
{"formula": "NiCu4", "space_group": "R-3m", "property": "Bader charges", "method": {"name": "r²SCAN, with Bader's analysis of the density", "program": "our DFT code", "known_error": "In our tests on over 100 crystals, our DFT code's and VASP's mean charges of an element differed by 0.01 e in the median, and by about 0.3 e at most, in perchlorates, where our DFT code's match a calculation with all the electrons."}, "notes": ["A Bader charge is not an oxidation state: in a salt it's usually smaller, and in an alloy it also counts how the atoms share the space.", "Our own script averages the atoms' charges, and gives any maximum of the density on a bond between two like atoms of a non-metal or metalloid to those atoms.", "Electrons between the atoms, as in an electride, count as an atom's unless the density has a maximum there."], "caution": "The crystal's structure or ground state is in some doubt; see the notes after the results.", "values": {"mean_charges_e": {"Ni": -0.05, "Cu": 0.01}, "mean_basin_volumes_Å3": {"Ni": 11.2, "Cu": 11.2}}, "structure": {"cell": {"a": 2.51, "c": 30.779}, "sites": [["Ni", "3a", 0, 0, 0], ["Cu", "6c", 0, 0, 0.2004], ["Cu", "6c", 0, 0, 0.3991]], "relaxed_in": "r²SCAN", "starting_structure": "a calculated one from the Alexandria database"}, "ground_state": {"method": "r²SCAN", "program": "our DFT code", "energy_above_hull_meV_per_atom": 14, "magnetic_order": "ferromagnetic", "kind_of_order_is_decided_in_this_method": false}, "notes_on_the_results": {"notes": ["The remaining notes are on the crystal's structure and ground state.", "The magnetic order is undecided, since the lowest states are too close to rank with confidence. DFT often gives a metal weak moments that the real one lacks, so this one's may not be real."]}, "run_times": {"this_property": ["Our DFT code, r²SCAN single point with Bader charges (5 atoms, 1,600 k-points, spin-polarised): 60 s on 4 vCPUs (AMD EPYC)."]}}